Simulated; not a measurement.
{"formula": "Mg6MnS8", "space_group": "Fm-3m", "property": "band gap and magnetic moments under pressure", "method": {"name": "r²SCAN, from cells of slightly less and more volume with the shape and atoms relaxed, at 0 K", "program": "dft", "known_error": "In our tests of r²SCAN on nine mostly stiff crystals without moments, the gap's dE/d ln V was on average 1.0 eV from the measured one and its dE/dP 7 meV per GPa, though a soft crystal's error per GPa can be many times that, and those tests say nothing of a magnet's slopes."}, "notes": ["The remaining notes are on the crystal's structure and ground state.", "r²SCAN can choose the wrong magnetic order, or give one to a crystal that really has none."], "caution": "Some of these results are doubtful; see the notes after them.", "structure": {"cell": {"a": 10.321}, "sites": [["Mg", "24d", 0, 0.25, 0.25], ["Mn", "4a", 0, 0, 0], ["S", "8c", 0.25, 0.25, 0.25], ["S", "24e", 0.2322, 0, 0]], "relaxed_in": "r²SCAN", "starting_structure": "a calculated one, made by putting other elements into a structure from the Materials Project or the Crystallography Open Database and relaxing it with the learned potential PET-OMat"}, "values": {"gap_slope_with_pressure_meV_per_GPa": -11.8, "gap_slope_with_log_volume_eV": 0.83, "least_direct_gap_slope_with_log_volume_eV": 0.59, "log_moment_slope_with_log_volume": 0.32, "hydrostatic_bulk_modulus_GPa": 70.7}, "ground_state": {"method": "r²SCAN", "program": "dft", "energy_above_hull_meV_per_atom": 14, "band_gap_eV": 0.99, "magnetic_order": "antiferromagnetic"}, "notes_on_the_results": {"notes": ["With 2% less and more volume (steps of 0.02 in ln V), and the shape and atoms relaxed, in the same magnetic order, the pressure changes by +1.47 and −1.36 GPa, which is a bulk modulus of 70.7 GPa.", "The r²SCAN gap changes by −17 meV when squeezed and by +17 meV when stretched, so dE/d ln V is 0.83 eV and dE/dP is −11.8 meV per GPa.", "The least direct gap changes by −13 meV when squeezed and by +11 meV when stretched, so its dE/d ln V is 0.59 eV and its dE/dP is −8.3 meV per GPa.", "The integral of the spin density's size, which is 0.27 μB per atom, changes by −0.63% when squeezed and by +0.63% when stretched, so d ln m/d ln V is 0.32.", "A slope of under 1 eV in the volume is within the method's error, so even its sign is unsure.", "The remaining notes are on the crystal's structure and ground state.", "Without a U, the gap in r²SCAN of a compound with moments on an open d shell can be several times too narrow."]}, "run_times": {"this_property": ["r²SCAN relaxation in a fixed cell, 5 runs (30 atoms, 72 k-points, spin-polarised): from 18 s (2 steps) to 28 s (3 steps) on 16 vCPUs (AMD EPYC), summing to 1.9 min.", "r²SCAN single point with band energies, 3 runs (30 atoms, 72 k-points, bands at 21 k-points, spin-polarised): 20 to 21 s each on 16 vCPUs (AMD EPYC), summing to 61 s.", "Together these used 47 vCPU-minutes."]}}